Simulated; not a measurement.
{"subject": "A step of wet etching: the Si–Si bond of SiH₂–Si on an edge of a ten-atom cage cut from silicon and capped with H, as on a (100) face, attacked in water by F⁻ with NH₄⁺, with 3 further water molecules", "context": "The cluster is a free molecule that stands for one site of silicon, with no lattice to hold it. The etchant is met in ammonium fluoride. Clusters and etchants are crossed systematically, so this needn't be a workable etch, and one step's rate isn't a film's etch rate.", "cluster_smiles": "[SiH2]1[SiH]2[SiH2][SiH]3[SiH2][SiH]1[SiH2][SiH:2]([SiH2]2)[SiH2:1]3", "etchant_smiles": "[F-:3].[NH4+]", "numbered_atoms": "1 is the centre, 2 leaves it, and 3 or an atom like it attacks. Protons on N, O, S and halogens are free to move, so the names are of the starting forms.", "total_charge": 0, "method": {"search": "A learned potential (OrbMol-v2), with a correction for the solvent that we fitted to DFT, searched at random for the complexes, intermediates and saddles, with protons passing directly or by way of the other molecules. It kept only paths on which the named etchant breaks the named bond, though a water may bind the centre too, and which leave the cluster's other bonds whole. So an attack by another of the molecules, on another bond or on a capping group may be faster. Most of that search ran on a quicker network that we taught to copy the potential, which then refined the lowest. All structures are closed shells, so no path by way of radicals, or of the solid's own electrons and holes, was searched.", "structures_and_vibrations": "B3LYP-D4 in PySCF, in a C-PCM continuum of water with SMD's radii (but at least 2 Å for metals), then converged the lowest candidates, followed each saddle downhill to both its ends by relaxations in short steps, and gave the vibrations, by differences of its forces. Its basis is def2-SVP on H to F, and def2-TZVP on heavier atoms without the main groups' f functions, with diffuse functions on N, chalcogens and halogens. Every structure, vibration and energy here is from DFT or beyond. ", "energies": "Final energies are single points by PySCF, in the def2-TZVPD basis with density fitting, in SMD's continuum of water at 25 °C, with SMD18's radii for Br and I and at least 2 Å for each metal. Elements past Kr have def2's scalar-relativistic core potentials, and there is no other relativity, no spin–orbit coupling and no counterpoise correction. The second continuum is C-PCM, with 1.2 times the van der Waals radii (1.32 Å for H, and at least 2.4 Å for metals) and no surface tensions. The values in a vacuum are on the same structures. There most ions with two or more negative charges don't bind their last electrons, which only the basis holds in. CCSD(T) is a composite estimate of its basis limit in a vacuum, with ωB97M-V's solvation energy added: Hartree–Fock in quadruple zeta, MP2's correlation extrapolated from triple and quadruple zeta (both by PySCF), and Psi4's DLPNO-CCSD(T) less its local MP2 in triple zeta, with its normal cut-offs, but for a tight one on pairs and looser ones on triples. The bases are jun-cc-pV(n+d)Z for H, B to F and Al to Cl, cc-pwCVnZ for the d block, and aug-cc-pwCVnZ less its highest diffuse shell for the heavier p block, with core potentials from Cu on. The d block's outer cores and the heavier p block's d shells are correlated, and other cores are frozen. On 14 small reactions of ours, the local approximation was 0.014 eV (0.6% of their mean size) from canonical CCSD(T) on average, and at most 0.04 eV (3%), and bound every complex a little too weakly.", "charges_and_bond_orders": "Charges, Wiberg's bond orders (both in intrinsic atomic orbitals) and frontier levels are ωB97M-V's in SMD. Atoms are numbered by their lines in that point's own structure, and angles are in degrees.", "free_energies": "A free energy adds to each method's energy the zero-point and thermal terms of a rigid rotor and harmonic oscillator, with Grimme's free-rotor entropy for soft modes, at 1 mol/L. Each state is the lowest arrangement that was found for it, with no symmetry number or entropy of conformers, so values are for one bond. Changes of conformer and of hydrogen bonds, the moves of protons away from an intermediate's centre or within the reactants' and products' complexes, and a metal's uptake of water are all taken to be fast.", "barriers_and_rates": "The barrier is the largest rise in free energy along the path, from the separate reactants, their complex, or any intermediate that is reached before that rise's top. B3LYP-D4, with estimated thermal terms, judges which minima off the path are so reached. But where such a minimum seemed deep enough to raise the barrier, and its way in lay within about 30 kJ/mol of that top, ωB97M-V at 25 °C settles it for all methods. Every method's barrier is along the path that is lowest by ωB97M-V, which needn't be its own lowest. Rates are Eyring's, with no tunnelling or recrossing. The continuum is that of pure water at 25 °C at every temperature, which is a rough stand-in for a hot or concentrated bath, and its own entropy is counted in the energy. Bringing molecules together costs a gas's entropy here, so a barrier from the separate reactants probably grows too fast with temperature, by roughly 15 kJ/mol in 100 K, and these rates give no reliable activation energy."}, "known_errors": "These calculations missed their check against measurements, in every method. On 31 measured rates of molecules in water, ωB97M-V's barriers are 13 kJ/mol (17%) off on average, which is over a hundredfold in rate. It orders 49 of 53 clearly different pairs of molecules' rates rightly, but its differences are about as far off as the measured ones are large. Against 19 etch rates of Si, Ge and their compounds, each taken as one site's barrier, it's 27 kJ/mol (30%) off, and orders only 16 of 21 clear pairs rightly, so it doesn't predict selectivities. Its 22 activation energies are 30 kJ/mol (51%) too low on average. No molecule tested an oxidation, fluoride's attack on Si, or any bond of Si or Ge but Si–O, and nothing tested HfO₂, ZrO₂, a low-k film or any III–V compound but AlN. For Si–Si and Si–H bonds, ωB97M-V's barriers are 4 kJ/mol (5%) off on average against five etch rates of silicon, in baths with no oxidant. In our own tests, three new searches in place of the one, with an earlier and less thorough way of following them up, moved 102 barriers by 4 kJ/mol (6%) on average, 13 of them by over 10, and by at most 26. Converging and vibrating the structures again in a triple-zeta basis on every atom moved 21 smaller cases' barriers by 1.2 kJ/mol (1.4%) on average, and by at most 4. The forces leave out the grid's response. Adding it, on a finer grid, moved 34 structures' free energies by 0.3 kJ/mol on average (0.4% of a typical barrier), and by at most 3.", "separate_reactants": {"about": "The zero of every level is the cluster alone at 1 mol/L, and the etchant together with its waters at 1 mol/L, each in the continuum. That leaves out the coming together of F⁻ and NH₄⁺ from a dilute bath, whose free energy is −6 kJ/mol by ωB97M-V at 1 mol/L, from three waters round each. The etchant's waters are arranged as in a further search, for forms with fewer hydrogen bonds, whose softer vibrations lower the free energy. ", "cluster": {"centre": "Si10", "centre's_charge": 0.24, "centre's_neighbours": [{"atoms": "Si10–Si8", "group": "SiH(Si)(Si), which leaves", "length_ang": 2.347, "bond_order": 0.99, "charge": 0.03}, {"atoms": "Si10–Si4", "group": "SiH(Si)(Si)", "length_ang": 2.348, "bond_order": 0.99, "charge": 0.03, "angle_from_the_leaving_atom": 110}, {"atoms": "Si10–H25", "group": "H", "length_ang": 1.49, "bond_order": 0.96, "charge": -0.1, "angle_from_the_leaving_atom": 110}, {"atoms": "Si10–H26", "group": "H", "length_ang": 1.49, "bond_order": 0.96, "charge": -0.1, "angle_from_the_leaving_atom": 110}], "highest_filled_eV": -9.508, "lowest_empty_eV": 0.382}, "etchant_with_its_waters": {"molecules": "F⁻ + NH₄⁺ + 3 H₂O", "highest_filled_eV": -11.274, "imaginary_modes_counted_as_real_per_cm": ["50i", "33i", "23i", "15i"]}}, "mechanism": "associative: the centre takes a new group, and the bond breaks afterwards", "lowest_path_found": [{"point": "the reactants' complex", "molecules": "Si₁₀H₁₆ + F⁻ + NH₄⁺ + 3 H₂O", "free_energy_at_25_C_kJ_per_mol": {"ωB97M-V": 39.6, "PBE0-D3(BJ)": 34.4, "r²SCAN-D4": 38.8, "LC-ωPBE-D3(BJ)": 37.7, "ωB97M-V in C-PCM": 43.9}, "energy_without_thermal_terms_by_ωB97M-V_kJ_per_mol": -30.7, "centre": "Si10", "centre's_charge": 0.23, "centre's_neighbours": [{"atoms": "Si10–Si8", "group": "SiH(Si)(Si), which leaves", "length_ang": 2.347, "bond_order": 0.99, "charge": 0.03}, {"atoms": "Si10–Si4", "group": "SiH(Si)(Si)", "length_ang": 2.346, "bond_order": 0.99, "charge": 0.03, "angle_from_the_leaving_atom": 110}, {"atoms": "Si10–H30", "group": "H", "length_ang": 1.485, "bond_order": 0.96, "charge": -0.11, "angle_from_the_leaving_atom": 110}, {"atoms": "Si10–H31", "group": "H", "length_ang": 1.49, "bond_order": 0.96, "charge": -0.1, "angle_from_the_leaving_atom": 109}]}, {"point": "saddle 1", "what": "Between the two ends of its descents, Si10–F11 forms.", "unstable_mode_per_cm": "91i", "that_mode_mostly_changes": ["Si10–F11"], "free_energy_at_25_C_kJ_per_mol": {"ωB97M-V": 66.6, "PBE0-D3(BJ)": 67.3, "r²SCAN-D4": 70.1, "LC-ωPBE-D3(BJ)": 73.8, "ωB97M-V in C-PCM": 70.1}, "energy_without_thermal_terms_by_ωB97M-V_kJ_per_mol": -5.0, "centre": "Si10", "centre's_charge": 0.45, "centre's_neighbours": [{"atoms": "Si10–Si8", "group": "SiH(Si)(Si), which leaves", "length_ang": 2.35, "bond_order": 0.97, "charge": 0.02}, {"atoms": "Si10–Si4", "group": "SiH(Si)(Si)", "length_ang": 2.425, "bond_order": 0.86, "charge": -0.06, "angle_from_the_leaving_atom": 101}, {"atoms": "Si10–F11", "group": "F", "length_ang": 2.113, "bond_order": 0.18, "charge": -0.66, "hydrogen_bonds_accepted": 2, "angle_from_the_leaving_atom": 86}, {"atoms": "Si10–H30", "group": "H", "length_ang": 1.486, "bond_order": 0.93, "charge": -0.13, "angle_from_the_leaving_atom": 118}, {"atoms": "Si10–H31", "group": "H", "length_ang": 1.488, "bond_order": 0.91, "charge": -0.15, "angle_from_the_leaving_atom": 120}]}, {"point": "intermediate 1", "what": "an adduct", "molecules": "Si₁₀H₁₆F⁻ + NH₄⁺ + 3 H₂O", "free_energy_at_25_C_kJ_per_mol": {"ωB97M-V": 61.0, "PBE0-D3(BJ)": 62.1, "r²SCAN-D4": 64.8, "LC-ωPBE-D3(BJ)": 70.2, "ωB97M-V in C-PCM": 64.2}, "energy_without_thermal_terms_by_ωB97M-V_kJ_per_mol": -9.0, "centre": "Si10", "centre's_charge": 0.5, "centre's_neighbours": [{"atoms": "Si10–Si8", "group": "SiH(Si)(Si), which leaves", "length_ang": 2.353, "bond_order": 0.96, "charge": 0.0}, {"atoms": "Si10–Si4", "group": "SiH(Si)(Si)", "length_ang": 2.45, "bond_order": 0.82, "charge": -0.07, "angle_from_the_leaving_atom": 99}, {"atoms": "Si10–F11", "group": "F", "length_ang": 1.981, "bond_order": 0.24, "charge": -0.65, "hydrogen_bonds_accepted": 2, "angle_from_the_leaving_atom": 87}, {"atoms": "Si10–H30", "group": "H", "length_ang": 1.489, "bond_order": 0.91, "charge": -0.14, "angle_from_the_leaving_atom": 119}, {"atoms": "Si10–H31", "group": "H", "length_ang": 1.492, "bond_order": 0.9, "charge": -0.16, "angle_from_the_leaving_atom": 121}]}, {"point": "saddle 2", "what": "Between the two ends of its descents, Si10–Si8 breaks.", "unstable_mode_per_cm": "70i", "that_mode_mostly_changes": ["Si8–Si10"], "free_energy_at_25_C_kJ_per_mol": {"ωB97M-V": 99.5, "PBE0-D3(BJ)": 113.4, "r²SCAN-D4": 109.5, "LC-ωPBE-D3(BJ)": 132.9, "ωB97M-V in C-PCM": 97.3}, "energy_without_thermal_terms_by_ωB97M-V_kJ_per_mol": 26.4, "centre": "Si10", "centre's_charge": 0.92, "centre's_neighbours": [{"atoms": "Si10–Si8", "group": "SiH(Si)(Si), which leaves", "length_ang": 4.473, "bond_order": 0, "charge": -0.42}, {"atoms": "Si10–Si4", "group": "SiH(Si)(Si)", "length_ang": 2.354, "bond_order": 0.97, "charge": -0.03, "angle_from_the_leaving_atom": 71}, {"atoms": "Si10–F11", "group": "F", "length_ang": 1.663, "bond_order": 0.56, "charge": -0.62, "hydrogen_bonds_accepted": 0, "angle_from_the_leaving_atom": 136}, {"atoms": "Si10–H30", "group": "H", "length_ang": 1.476, "bond_order": 0.92, "charge": -0.16, "angle_from_the_leaving_atom": 53}, {"atoms": "Si10–H31", "group": "H", "length_ang": 1.48, "bond_order": 0.92, "charge": -0.16, "angle_from_the_leaving_atom": 120}], "other_changing_bonds": [{"atoms": "O14–H38", "length_ang": 0.976, "bond_order": 0.8}], "other_imaginary_modes_counted_as_real_per_cm": ["24i"]}, {"point": "intermediate 2", "what": "an intermediate with the bond broken and a new group on the centre", "molecules": "Si₁₀H₁₆F⁻ + NH₄⁺ + 3 H₂O", "free_energy_at_25_C_kJ_per_mol": {"ωB97M-V": 82.1, "PBE0-D3(BJ)": 89.3, "r²SCAN-D4": 91.1, "LC-ωPBE-D3(BJ)": 111.1, "ωB97M-V in C-PCM": 78.2}, "energy_without_thermal_terms_by_ωB97M-V_kJ_per_mol": 9.4, "centre": "Si10", "centre's_charge": 0.88, "centre's_neighbours": [{"atoms": "Si10–Si8", "group": "SiH(Si)(Si), which leaves", "length_ang": 3.54, "bond_order": 0.05, "charge": -0.33}, {"atoms": "Si10–Si4", "group": "SiH(Si)(Si)", "length_ang": 2.348, "bond_order": 0.96, "charge": -0.0, "angle_from_the_leaving_atom": 91}, {"atoms": "Si10–F11", "group": "F", "length_ang": 1.66, "bond_order": 0.56, "charge": -0.61, "hydrogen_bonds_accepted": 0, "angle_from_the_leaving_atom": 163}, {"atoms": "Si10–H30", "group": "H", "length_ang": 1.482, "bond_order": 0.92, "charge": -0.16, "angle_from_the_leaving_atom": 76}, {"atoms": "Si10–H31", "group": "H", "length_ang": 1.478, "bond_order": 0.91, "charge": -0.16, "angle_from_the_leaving_atom": 62}]}, {"point": "saddle 3", "what": "Between the two ends of its descents, Si10–O13 forms and H36 moves from O13 to Si8.", "unstable_mode_per_cm": "1012i", "that_mode_mostly_changes": ["O13–H36", "Si8–H36"], "free_energy_at_25_C_kJ_per_mol": {"ωB97M-V": 108.5, "PBE0-D3(BJ)": 113.9, "r²SCAN-D4": 102.4, "LC-ωPBE-D3(BJ)": 129.4, "ωB97M-V in C-PCM": 102.0}, "energy_without_thermal_terms_by_ωB97M-V_kJ_per_mol": 44.4, "centre": "Si10", "centre's_charge": 0.94, "centre's_neighbours": [{"atoms": "Si10–Si8", "group": "SiH(Si)(Si), which leaves", "length_ang": 4.362, "bond_order": 0, "charge": -0.21}, {"atoms": "Si10–Si4", "group": "SiH(Si)(Si)", "length_ang": 2.366, "bond_order": 0.93, "charge": -0.03, "angle_from_the_leaving_atom": 77}, {"atoms": "Si10–F11", "group": "F", "length_ang": 1.766, "bond_order": 0.42, "charge": -0.69, "hydrogen_bonds_accepted": 0, "angle_from_the_leaving_atom": 143}, {"atoms": "Si10–O13", "group": "OH₂", "length_ang": 1.912, "bond_order": 0.41, "charge": -0.77, "hydrogen_bonds_accepted": 1, "angle_from_the_leaving_atom": 38}, {"atoms": "Si10–H30", "group": "H", "length_ang": 1.487, "bond_order": 0.9, "charge": -0.19, "angle_from_the_leaving_atom": 126}, {"atoms": "Si10–H31", "group": "H", "length_ang": 1.485, "bond_order": 0.9, "charge": -0.2, "angle_from_the_leaving_atom": 68}], "other_changing_bonds": [{"atoms": "Si8–H36", "length_ang": 1.84, "bond_order": 0.55}, {"atoms": "O13–H36", "length_ang": 1.26, "bond_order": 0.38}], "other_imaginary_modes_counted_as_real_per_cm": ["11i"]}, {"point": "the products' complex", "molecules": "Si₁₀H₁₈OF⁻ + NH₄⁺ + 2 H₂O", "free_energy_at_25_C_kJ_per_mol": {"ωB97M-V": -4.6, "PBE0-D3(BJ)": 17.0, "r²SCAN-D4": 5.9, "LC-ωPBE-D3(BJ)": 14.7, "ωB97M-V in C-PCM": -9.0}, "energy_without_thermal_terms_by_ωB97M-V_kJ_per_mol": -82.3, "centre": "Si10", "centre's_charge": 1.03, "centre's_neighbours": [{"atoms": "Si10–Si8", "group": "SiH₂(Si)(Si), which leaves", "length_ang": 4.067, "bond_order": 0, "charge": 0.22}, {"atoms": "Si10–Si4", "group": "SiH(Si)(Si)", "length_ang": 2.352, "bond_order": 0.9, "charge": -0.04}, {"atoms": "Si10–F11", "group": "F", "length_ang": 1.796, "bond_order": 0.38, "charge": -0.65, "hydrogen_bonds_accepted": 1}, {"atoms": "Si10–O15", "group": "OH", "length_ang": 1.715, "bond_order": 0.66, "charge": -0.87, "hydrogen_bonds_accepted": 1}, {"atoms": "Si10–H30", "group": "H", "length_ang": 1.493, "bond_order": 0.87, "charge": -0.2}, {"atoms": "Si10–H31", "group": "H", "length_ang": 1.567, "bond_order": 0.7, "charge": -0.3}]}], "barrier": {"at_25_C_kJ_per_mol": {"ωB97M-V": 108.5, "PBE0-D3(BJ)": 113.9, "r²SCAN-D4": 109.5, "LC-ωPBE-D3(BJ)": 132.9, "ωB97M-V in C-PCM": 102.0}, "range_over_the_methods_kJ_per_mol": 30.9, "that_range_as_percent_of_ωB97M-V's_barrier": 28, "by_ωB97M-V_it_runs": "from the separate reactants to saddle 3", "its_parts_by_ωB97M-V_kJ_per_mol": {"energy_in_a_vacuum": 42.2, "the_continuum": 2.2, "zero_point_energy": 0.4, "thermal_enthalpy": -4.0, "minus_T_times_entropy": 67.7}, "the_same_rise_by_the_structures'_B3LYP-D4_kJ_per_mol": 133.1}, "rates": [{"celsius": 25, "barrier_by_ωB97M-V_kJ_per_mol": 108.5, "log10_of_the_rate_per_second_with_1_mol_per_L_of_etchant_with_its_parts_together": {"ωB97M-V": -6.2, "PBE0-D3(BJ)": -7.2, "r²SCAN-D4": -6.4, "LC-ωPBE-D3(BJ)": -10.5, "ωB97M-V in C-PCM": -5.1}}, {"celsius": 80, "barrier_by_ωB97M-V_kJ_per_mol": 120.4, "log10_of_the_rate_per_second_with_1_mol_per_L_of_etchant_with_its_parts_together": {"ωB97M-V": -4.9, "PBE0-D3(BJ)": -5.7, "r²SCAN-D4": -5.1, "LC-ωPBE-D3(BJ)": -8.5, "ωB97M-V in C-PCM": -4.0}}], "net_reaction": {"about": "That bond's reaction with the neutral reagent, between separate molecules in the continuum with no explicit water, each at 1 mol/L but for water, which is pure. Against eight measured equilibria, ωB97M-V's net reactions are 28 kJ/mol (109%) too favourable for the four in which HF replaces a borate's OH, and 6 (47%) off on average for the rest. Against the NBS tables (Wagman et al., J. Phys. Chem. Ref. Data 11, Suppl. 2, 1982), ωB97M-V in SMD hydrates a lone HF 14 kJ/mol (43%) too weakly, and a water 4 kJ/mol (16%) too strongly, which by itself makes the side with HF too high.", "smiles": "F + [SiH2]1[SiH]2[SiH2][SiH]3[SiH2][SiH]1[SiH2][SiH]([SiH2]2)[SiH2]3 >> F[SiH2][SiH]1[SiH2][SiH]2[SiH2][SiH2][SiH2][SiH]([SiH2]1)[SiH2]2", "free_energy_at_25_C_kJ_per_mol": {"ωB97M-V": -63.1, "PBE0-D3(BJ)": -41.7, "r²SCAN-D4": -58.3, "LC-ωPBE-D3(BJ)": -45.7, "CCSD(T)": -54.3, "ωB97M-V in C-PCM": -62.8}, "energy_without_thermal_terms_by_ωB97M-V_kJ_per_mol": -90.4}, "other_saddles_or_held_points": {"about": "These are the structures' own B3LYP-D4 energies, with no thermal terms, above the reactants' complex. None is on the paths above.", "list": [{"between": ["the products' complex", "an intermediate with the bond broken and a new group on the centre"], "is_a_saddle": true, "energy_kJ_per_mol": 92.4, "changing_bonds_ang": ["Si–H 1.85", "O–H 1.25"]}, {"between": ["the products' complex", "intermediate 1"], "is_a_saddle": true, "energy_kJ_per_mol": 98.0, "changing_bonds_ang": ["Si–H 1.86", "Si–O 2.08", "O–H 1.25"]}]}, "starts_in_the_search": 9677, "series": ["A bond on an edge of a ten-atom cage cut from silicon and capped with H, as on a (100) face, in which what changes is the centre's groups", "Si–Si bonds of a centre with H in cages cut from silicon, in which what changes is the site", "MH₂–M′ in a ten-atom cage, as on a (100) face, in which what changes is the elements", "SiH₂–Si on an edge of a ten-atom cage cut from silicon and capped with H, as on a (100) face with each etchant"], "structures_ang": {"the separate cluster": ["Si 2.608 -0.470 -0.555", "Si 1.339 -1.629 1.045", "Si -0.480 -2.666 -0.016", "Si -1.821 -1.046 -1.058", "Si -0.543 0.114 -2.649", "Si 1.279 1.159 -1.601", "Si 0.479 2.664 0.014", "Si -0.793 1.516 1.619", "Si 0.545 -0.113 2.651", "Si -2.605 0.468 0.556", "H 3.126 -1.426 -1.574", "H 3.776 0.179 0.103", "H 2.189 -2.660 1.708", "H -1.287 -3.418 0.986", "H 0.016 -3.638 -1.030", "H -2.979 -1.706 -1.727", "H -0.052 -0.833 -3.688", "H -1.392 1.138 -3.322", "H 2.089 1.896 -2.615", "H -0.364 3.701 -0.643", "H 1.624 3.352 0.674", "H -1.299 2.478 2.642", "H -0.253 -0.840 3.678", "H 1.694 0.539 3.339", "H -3.433 -0.253 1.562", "H -3.466 1.494 -0.097"], "the reactants' complex": ["Si 1.295 1.852 -3.839", "Si -1.014 2.112 -3.505", "Si -1.349 3.371 -1.552", "Si -0.425 2.245 0.288", "Si 1.876 1.915 -0.038", "Si 2.240 0.709 -2.019", "Si 1.214 -1.395 -1.845", "Si -1.081 -1.123 -1.437", "Si -2.028 0.007 -3.264", "Si -1.441 0.142 0.507", "F 0.373 -1.240 4.415", "N 1.704 -1.962 2.294", "O -1.632 -2.707 3.663", "O 0.302 1.356 4.174", "O -0.355 -3.765 1.473", "H 1.545 1.087 -5.093", "H 1.932 3.190 -3.986", "H -1.612 2.826 -4.671", "H -0.710 4.709 -1.702", "H -2.806 3.583 -1.327", "H -0.649 3.042 1.530", "H 2.430 1.145 1.113", "H 2.585 3.223 -0.100", "H 3.706 0.537 -2.240", "H 1.845 -2.183 -0.751", "H 1.401 -2.150 -3.116", "H -1.719 -2.464 -1.280", "H -1.834 -0.790 -4.508", "H -3.493 0.178 -3.054", "H -0.879 -0.560 1.688", "H -2.906 0.303 0.724", "H 1.053 -2.611 1.803", "H 2.580 -2.449 2.507", "H 1.226 -1.638 3.193", "H 1.910 -1.157 1.696", "H -2.360 -2.116 3.420", "H -0.902 -2.104 3.985", "H 0.291 0.365 4.261", "H -0.518 1.576 3.711", "H -0.882 -3.643 0.670", "H -0.917 -3.415 2.210"], "saddle 1": ["Si -2.619 -2.407 -2.345", "Si -3.605 -1.028 -0.721", "Si -3.099 -1.896 1.399", "Si -0.776 -1.797 1.732", "Si 0.145 -3.297 0.180", "Si -0.303 -2.515 -1.983", "Si 0.569 -0.345 -2.124", "Si -0.366 1.099 -0.523", "Si -2.686 1.124 -0.899", "Si 0.006 0.498 1.718", "F 0.652 2.494 1.973", "N 4.020 1.460 -0.650", "O 3.524 -0.956 0.743", "O 2.656 3.485 0.665", "O -1.419 4.143 1.802", "H -2.892 -1.876 -3.711", "H -3.209 -3.774 -2.273", "H -5.080 -0.968 -0.949", "H -3.805 -1.077 2.429", "H -3.649 -3.280 1.501", "H -0.536 -2.405 3.084", "H -0.385 -4.683 0.340", "H 1.627 -3.386 0.340", "H 0.330 -3.381 -3.021", "H 2.052 -0.395 -1.988", "H 0.280 0.227 -3.472", "H 0.139 2.465 -0.844", "H -2.971 1.678 -2.254", "H -3.338 2.031 0.091", "H -0.985 0.941 2.734", "H 1.388 0.214 2.192", "H 3.508 2.231 -0.144", "H 3.842 0.545 -0.176", "H 3.692 1.409 -1.620", "H 5.026 1.658 -0.650", "H 2.813 -0.734 1.368", "H 3.154 -1.673 0.204", "H 1.893 3.111 1.189", "H 3.210 3.946 1.312", "H -0.652 3.521 1.867", "H -2.151 3.595 1.482"], "intermediate 1": ["Si -2.622 -2.408 -2.348", "Si -3.606 -1.033 -0.720", "Si -3.092 -1.902 1.397", "Si -0.769 -1.778 1.724", "Si 0.141 -3.298 0.184", "Si -0.307 -2.526 -1.982", "Si 0.570 -0.358 -2.121", "Si -0.361 1.090 -0.521", "Si -2.682 1.117 -0.894", "Si 0.025 0.540 1.734", "F 0.643 2.405 1.986", "N 4.015 1.474 -0.665", "O 3.502 -0.923 0.751", "O 2.664 3.488 0.696", "O -1.385 4.166 1.765", "H -2.891 -1.873 -3.713", "H -3.218 -3.773 -2.282", "H -5.081 -0.970 -0.949", "H -3.806 -1.085 2.424", "H -3.643 -3.286 1.499", "H -0.534 -2.396 3.075", "H -0.382 -4.687 0.347", "H 1.626 -3.388 0.333", "H 0.324 -3.392 -3.023", "H 2.053 -0.411 -1.986", "H 0.282 0.217 -3.468", "H 0.137 2.455 -0.862", "H -2.967 1.675 -2.248", "H -3.332 2.025 0.097", "H -1.000 0.914 2.749", "H 1.389 0.175 2.214", "H 3.515 2.243 -0.148", "H 3.837 0.558 -0.191", "H 3.670 1.428 -1.630", "H 5.022 1.665 -0.681", "H 2.781 -0.674 1.356", "H 3.132 -1.649 0.223", "H 1.913 3.089 1.206", "H 3.217 3.929 1.359", "H -0.646 3.522 1.853", "H -2.135 3.633 1.461"], "saddle 2": ["Si -0.850 -4.052 -1.271", "Si -2.240 -2.331 -2.047", "Si -3.418 -1.472 -0.210", "Si -2.138 -0.995 1.713", "Si -0.123 -2.197 1.964", "Si 0.854 -3.095 0.024", "Si 1.940 -1.429 -1.228", "Si 0.450 0.375 -1.457", "Si -0.975 -0.621 -3.042", "Si -2.174 1.337 2.035", "F -3.798 1.591 2.286", "N 2.421 3.637 -0.870", "O 0.536 1.397 1.665", "O 3.478 1.669 0.861", "O 0.590 4.143 1.219", "H -0.250 -4.783 -2.425", "H -1.631 -5.050 -0.483", "H -3.254 -2.903 -2.987", "H -4.130 -0.222 -0.606", "H -4.472 -2.449 0.193", "H -2.988 -1.456 2.857", "H 0.866 -1.336 2.680", "H -0.442 -3.317 2.896", "H 1.781 -4.174 0.487", "H 2.513 -2.113 -2.435", "H 3.146 -1.043 -0.421", "H 1.267 1.233 -2.419", "H -0.344 -1.216 -4.266", "H -1.982 0.351 -3.580", "H -1.892 2.191 0.865", "H -1.569 1.838 3.289", "H 1.699 3.970 -0.189", "H 1.965 3.218 -1.690", "H 2.982 2.905 -0.378", "H 3.020 4.414 -1.168", "H 0.884 0.671 2.207", "H 0.480 1.048 0.726", "H 2.597 1.588 1.274", "H 3.629 0.800 0.453", "H 0.597 3.214 1.540", "H 0.974 4.664 1.940"], "intermediate 2": ["Si -3.573 -2.438 1.713", "Si -1.841 -2.941 0.214", "Si 0.069 -3.141 1.558", "Si 0.623 -1.098 2.575", "Si -1.208 -0.026 3.587", "Si -3.281 -0.249 2.499", "Si -3.280 1.183 0.643", "Si -1.294 1.004 -0.618", "Si -1.563 -1.219 -1.366", "Si 1.761 0.188 0.974", "F 3.365 -0.126 1.262", "N 3.055 3.095 -1.540", "O 1.837 0.019 -3.453", "O 4.147 0.570 -2.079", "O 0.651 2.473 -2.874", "H -4.900 -2.533 1.037", "H -3.587 -3.427 2.831", "H -2.101 -4.278 -0.410", "H 1.245 -3.601 0.763", "H -0.167 -4.165 2.617", "H 1.626 -1.385 3.648", "H -1.317 -0.577 4.970", "H -0.879 1.423 3.733", "H -4.340 0.052 3.514", "H -4.506 0.896 -0.168", "H -3.487 2.571 1.168", "H -0.427 0.665 0.600", "H -2.728 -1.319 -2.303", "H -0.386 -1.645 -2.195", "H 1.682 1.661 1.107", "H 1.582 -0.251 -0.426", "H 2.128 3.007 -2.014", "H 3.582 2.199 -1.690", "H 3.579 3.881 -1.940", "H 2.918 3.260 -0.537", "H 1.268 -0.631 -3.009", "H 1.374 0.879 -3.325", "H 3.355 0.277 -2.597", "H 4.883 0.556 -2.710", "H 0.188 3.017 -3.532", "H -0.051 2.176 -2.226"], "saddle 3": ["Si -1.239 -3.739 -1.321", "Si -2.860 -2.045 -1.297", "Si -3.266 -1.470 0.943", "Si -1.385 -0.845 2.219", "Si 0.482 -2.178 1.677", "Si 0.790 -2.845 -0.555", "Si 1.430 -1.107 -1.996", "Si -0.104 0.661 -1.790", "Si -2.125 -0.233 -2.595", "Si -1.245 1.514 2.333", "F -2.622 1.504 3.439", "N 3.147 2.725 -0.800", "O 0.211 1.703 1.108", "O 0.895 4.155 0.085", "O 2.899 0.949 1.401", "H -1.071 -4.272 -2.705", "H -1.669 -4.880 -0.462", "H -4.138 -2.586 -1.856", "H -4.276 -0.372 0.996", "H -3.907 -2.657 1.583", "H -1.736 -1.309 3.600", "H 1.735 -1.546 2.185", "H 0.325 -3.441 2.460", "H 1.821 -3.930 -0.540", "H 1.594 -1.711 -3.356", "H 2.799 -0.662 -1.589", "H 0.309 1.629 -2.878", "H -2.064 -0.717 -4.010", "H -3.211 0.796 -2.575", "H -0.379 2.146 3.364", "H -2.009 2.331 1.356", "H 3.033 2.277 -1.716", "H 4.012 3.275 -0.802", "H 3.187 2.000 -0.053", "H 2.326 3.348 -0.599", "H 0.016 1.276 -0.060", "H 1.100 1.360 1.355", "H 0.552 3.332 0.515", "H 0.237 4.375 -0.592", "H 3.042 -0.008 1.314", "H 3.362 1.199 2.216"], "the products' complex": ["Si 3.257 1.637 1.804", "Si 1.346 2.465 0.731", "Si -0.579 1.406 1.561", "Si -0.532 -0.924 1.283", "Si 1.431 -1.674 2.327", "Si 3.366 -0.676 1.454", "Si 3.650 -1.170 -0.827", "Si 2.980 0.484 -2.355", "Si 1.624 2.245 -1.592", "Si -0.414 -1.324 -1.032", "F -1.925 -2.294 -1.033", "N -3.596 0.944 -1.292", "O -4.500 -0.113 1.141", "O -4.027 -2.736 0.558", "O -1.225 -0.267 -2.111", "H 4.475 2.304 1.262", "H 3.197 1.927 3.265", "H 1.229 3.928 1.016", "H -0.697 1.770 3.004", "H -1.767 1.995 0.877", "H -1.680 -1.497 2.052", "H 1.555 -3.155 2.198", "H 1.381 -1.375 3.789", "H 4.551 -1.224 2.182", "H 2.952 -2.445 -1.145", "H 5.107 -1.427 -1.043", "H 4.216 1.091 -2.942", "H 0.287 2.138 -2.246", "H 2.204 3.529 -2.090", "H 0.308 -2.512 -1.575", "H 0.874 -0.432 -1.041", "H -2.721 0.455 -1.608", "H -4.336 0.808 -1.987", "H -3.913 0.568 -0.363", "H -3.405 1.948 -1.203", "H -4.358 -1.084 0.999", "H -3.928 0.119 1.888", "H -3.257 -2.619 -0.046", "H -4.728 -3.116 0.006", "H 2.274 -0.181 -3.486", "H -0.676 0.485 -2.380"]}, "run_times": ["search by a learned potential (OrbMol-v2) plus a model of solvation (41 atoms): 1,349 s on 32 vCPUs (AMD EPYC).", "convergence of saddles, with the descents to their ends, by B3LYP-D4 in C-PCM water, in PySCF, 7 runs (41 atoms): 1,372 to 6,132 s each on 32 vCPUs (AMD EPYC, Intel Xeon).", "relaxation of the lowest candidates by B3LYP-D4 in C-PCM water, in PySCF, 5 runs (41 atoms): 268 to 5,620 s each on 32 vCPUs (AMD EPYC, Intel Xeon).", "vibrations by B3LYP-D4 in C-PCM water, in PySCF, 20 runs (26 to 41 atoms): 543 to 2,789 s each on 32 vCPUs (AMD EPYC, Intel Xeon).", "def2-TZVPD single points in PySCF, in four functionals in SMD water, and in ωB97M-V also in C-PCM and a vacuum, 11 runs (41 atoms): 1,002 to 1,673 s each on 16 vCPUs (AMD EPYC, Intel Xeon).", "search by a learned potential (OrbMol-v2) plus a model of solvation, 3 runs (15 to 28 atoms): 37 to 600 s each on 16 vCPUs (AMD EPYC).", "relaxation of the lowest candidates by B3LYP-D4 in C-PCM water, in PySCF, 2 runs (26 to 28 atoms): 52 to 978 s each on 16 vCPUs (AMD EPYC).", "relaxation of the lowest candidates by B3LYP-D4 in C-PCM water, in PySCF, 2 runs (2 to 15 atoms): 12 to 152 s each on 4 vCPUs (AMD EPYC).", "vibrations by B3LYP-D4 in C-PCM water, in PySCF, 2 runs (2 to 15 atoms): 7 to 250 s each on 4 vCPUs (AMD EPYC).", "search by a learned potential (OrbMol-v2) plus a model of solvation (2 atoms): 11 s on 4 vCPUs (AMD EPYC).", "def2-TZVPD single points in PySCF, in four functionals in SMD water, and in ωB97M-V also in C-PCM and a vacuum, 3 runs (2 to 26 atoms): 11 to 874 s each on 4 vCPUs (AMD EPYC).", "def2-TZVPD single points in PySCF, in four functionals in SMD water, and in ωB97M-V also in C-PCM and a vacuum (28 atoms): 674 s on 8 vCPUs (Intel Xeon)."]}